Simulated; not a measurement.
{"formula": "Ti6IrHg", "space_group": "Pm-3", "property": "orbital make-up of the electronic states", "method": {"name": "r²SCAN, with Löwdin's projections of the states", "program": "our DFT code", "known_error": "In our tests on 61 crystals, our DFT code and VASP agreed within 0.05 eV on a centre and 1 point on a share nine times in ten, but another choice of orbitals often changes a share by 10 to 60% of itself, and typically moves a centre by 0.1 eV, or by 0.3 for an early metal's d and 0.7 for a metal's p."}, "notes": ["Our DFT code projects the states on free atoms' orbitals, made orthogonal by Löwdin's method, and our own script averages over energy, so counts and shares are approximate.", "A shell's centre is the mean energy of the middle 80% of its filled states, over all its element's atoms, and its marks are the means around their 10% and 90% points. Its count includes its share of the bonds, so a formally empty shell has one too.", "Energies are from the Fermi level, and states are counted down to −12 eV, or −17 for Ti 3d and Hg 5d. A shell may have gaps between its marks, so its centre is a mean and needn't be a level. Weight in a distant band can pull a mark far out, and the centre too.", "Densities of states are of both spins, and are converged to about 5%, except beside narrow peaks and in dips. Those at the Fermi level are averaged over about 0.1 eV, so beside a steep edge they take in its tail.", "The rest of the states lies in shells that aren't named, such as most elements' outer s, or in no orbital, as between the atoms. Most metals' empty p shells aren't projected on, so their neighbours' counts and shares take in part of that weight.", "These states are calculated without spin–orbit coupling, which would split Hg 5d and Ir 5d."], "caution": "The crystal's structure or ground state is in some doubt; see the notes after the results.", "values": {"filled_shells": {"Ti 3d": {"electrons_per_atom": 3.0, "centre_eV": -1.27, "lower_mark_eV": -3.7, "upper_mark_eV": -0.3}, "Ir 5d": {"electrons_per_atom": 7.9, "centre_eV": -3.1, "lower_mark_eV": -3.7, "upper_mark_eV": -1.5}, "Hg 5d": {"electrons_per_atom": 9.7, "centre_eV": -8.2, "lower_mark_eV": -8.3, "upper_mark_eV": -8.1}}, "states_at_the_fermi_level_per_eV_per_atom": 0.77, "mean_states_per_eV_per_atom_in_ranges_from_the_fermi_level": {"−1.5 to 0 eV": 1.32, "−0.3 to 0 eV": 0.98, "0 to 0.3 eV": 0.91, "0 to 1.5 eV": 1.03}, "shares_at_the_fermi_level_percent": {"Ti 3d": 82, "Ir 5d": 4, "Hg 5d": 1, "the rest": 14}, "states_at_the_fermi_level_per_eV_per_atom_of_its_element": {"Ti 3d": 0.84, "Ir 5d": 0.25, "Hg 5d": 0.042}}, "structure": {"cell": {"a": 5.083}, "sites": [["Ti", "6f", 0.2384, 0, 0.5], ["Ir", "1a", 0, 0, 0], ["Hg", "1b", 0.5, 0.5, 0.5]], "relaxed_in": "r²SCAN", "starting_structure": "a calculated one from the Open Quantum Materials Database"}, "ground_state": {"method": "r²SCAN", "program": "our DFT code", "energy_above_hull_meV_per_atom": 16, "magnetic_order": "antiferromagnetic", "kind_of_order_is_decided_in_this_method": false}, "notes_on_the_results": {"notes": ["Within 1.5 eV of the Fermi level the density of states, per eV and atom and averaged over about 0.1 eV, is highest (1.82) at −0.55 eV. It stays above half of that from −1.33 to −0.12 eV. Within 1.5 eV of the Fermi level it is lowest (0.65) at the lower end of that range.", "The remaining notes are on the crystal's structure and ground state.", "The magnetic order is undecided, since the lowest states are too close to rank with confidence. DFT often gives a metal weak moments that the real one lacks, so this one's may not be real."]}, "run_times": {"this_property": ["Our DFT code, r²SCAN single point with density of states (16 atoms, 6×6×6 k-mesh, 11×11×11 k-mesh for the density of states, spin-polarised): 71 s on 16 vCPUs (Intel Xeon)."]}}